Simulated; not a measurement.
{"formula": "InAsS", "space_group": "P2_1/m", "property": "relaxed structure and formation energy", "method": {"name": "r²SCAN+rVV10", "program": "dft", "known_error": "On compounds with a large volume per atom in our tests, it missed measured formation enthalpies by 0.06 eV per atom and volumes by 1.7% on average. Its competing phases and elements may have used any of our builds. Put on one zero, their energies agreed within 0.13 meV per atom in nine of ten, but about one magnetic run in fifty ended in another state."}, "notes": ["DFT took every step of the relaxation. No distortion of lower symmetry was looked for, except any that an order of spins or orbitals brings, so the crystal may be unstable against one.", "The hull is built from a list of measured and predicted phases of these elements, in the same method. Most of those were relaxed by a learned potential and then loosely by DFT, which in a few left the potential's cell as it was.", "The states at the Fermi level are averaged over about 0.1 eV.", "The formation energy is relative to fcc In, grey As and orthorhombic S₈.", "Our list of phases has no other structure of this formula, so none was compared."], "caution": "Some of these results are doubtful; see the notes after them.", "values": {"formation_energy_eV_per_atom": -0.462, "energy_above_hull_meV_per_atom": 47, "cohesive_energy_eV_per_atom": 3.39, "band_gap_eV": 0.0, "states_at_fermi_level_per_eV_per_atom": 0.06, "unenhanced_sommerfeld_coefficient_mJ_per_K2_per_mol_of_atoms": 0.14, "density_g_per_cm3": 5.65, "volume_Å3_per_atom": 21.72, "magnetic_order": "none", "dimensions_of_bonding": 3, "is_polar": false, "nearest_neighbours_Å": {"As–As": 2.51, "In–S": 2.55}, "neighbours": {"In": "5 S (1 at 2.55, 2 at 2.79 and 2 at 2.81 Å) and 1 As at 2.65 Å [InS₅As octahedron, uneven bonds, angles 83 to 99°]", "As": "2 As at 2.51 Å and 1 In at 2.65 Å", "S": "5 In (1 at 2.55, 2 at 2.79 and 2 at 2.81 Å)"}, "shortest_distances_of_other_pairs_Å": {"In–In": 3.86}, "lowest_mixture_of_other_formulas": [{"formula": "In2S3", "space_group": "I4_1/amd", "share_of_atoms": 0.556, "formation_energy_eV_per_atom": -0.772, "structure_is_from": "the Materials Project"}, {"formula": "InAs", "space_group": "F-43m", "share_of_atoms": 0.222, "formation_energy_eV_per_atom": -0.36, "structure_is_from": "the Materials Project"}, {"formula": "As", "share_of_atoms": 0.222}], "energy_above_that_mixture_meV_per_atom": 47, "lower_form_from_a_second_start": {"space_group": "P2_1/m", "cell": {"a": 4.516, "b": 3.841, "c": 8.579, "beta": 105.96}, "sites": [["In", "2e", 0.4995, 0.25, 0.1756], ["As", "2e", 0.3219, 0.25, 0.4401], ["S", "2e", 0.1748, 0.25, 0.8771]]}}, "structure": {"cell": {"a": 3.993, "b": 3.859, "c": 8.482, "beta": 94.36}, "sites": [["In", "2e", 0.2771, 0.25, 0.1715], ["As", "2e", 0.2983, 0.25, 0.485], ["S", "2e", 0.2272, 0.25, 0.8705]], "relaxed_in": "r²SCAN+rVV10", "before_relaxation": {"source": "a calculated one from the Alexandria database", "space_group": "P2_1/m", "cell": {"a": 4.13, "b": 3.922, "c": 8.514, "beta": 94.76}, "sites": [["In", "2e", 0.2094, 0.25, 0.1723], ["As", "2e", 0.3022, 0.25, 0.4891], ["S", "2e", 0.2335, 0.25, 0.8721]]}}, "notes_on_the_results": {"notes": ["Through its 1 As and 5 S, In shares edges with 8 In, and corners with 4 In (In–S–In 165°).", "The crystal's strongest bonds, judged by their lengths, formed layers before its relaxation, and now form a three-dimensional network. A bond that joins them, In–S, has shortened from 3.07 to 2.81 Å.", "Started from a learned potential's guess instead, DFT relaxes the crystal into another form, with space group P2_1/m and 23.85 Å³ per atom, which is 15 meV per atom lower, and which the energy above the hull doesn't count.", "Neighbours in that form: In has 3 S (2 at 2.53 and 1 at 2.58 Å) and 1 As at 2.61 Å [InS₃As, with angles of 91, 99, 119 and 130°]. As has 2 As at 2.53 Å and 1 In at 2.61 Å. S has 3 In (2 at 2.53 and 1 at 2.58 Å). The shortest In–In distance is 3.57 Å.", "In that form the strongest bonds, judged by their lengths, form layers, and the shortest contact between those is In–S at 3.52 Å.", "The other values and the later notes are of the crystal, and not of that form.", "No moments survive from a start with parallel spins.", "It has no gap, as the valence and conduction bands overlap, by at least 0.25 eV."]}, "run_times": {"relaxation_and_ground_state": ["The learned potential PET-MAD, first guess at the structure, which DFT may not use (6 atoms): 11 s on 4 vCPUs (AMD EPYC).", "r²SCAN+rVV10 single point, 5 runs (6 atoms): from 6 s (100 k-points, light settings) to 10 s (60 k-points, spin-polarised) on 4 vCPUs (AMD EPYC), summing to 43 s.", "r²SCAN+rVV10 single point (6 atoms, 660 k-points): 8 s on 16 vCPUs (AMD EPYC).", "r²SCAN+rVV10 relaxation, 4 runs (6 atoms): from 8 s (120 k-points, 10 steps) to 17 s (270 k-points, 5 steps) on 16 vCPUs (AMD EPYC), summing to 45 s.", "r²SCAN+rVV10 relaxation (6 atoms, 64 k-points, 8 steps): 9 s on 4 vCPUs (AMD EPYC).", "r²SCAN+rVV10 single point with band energies, 2 runs (6 atoms, 360 k-points): 9 s (bands at 470 k-points) and 14 s (bands at 1,589 k-points) on 16 vCPUs (AMD EPYC).", "r²SCAN+rVV10 single point with band energies, 2 runs (6 atoms, 360 k-points): 8 s (bands at 45 k-points) and 14 s (bands at 38 k-points) on 4 vCPUs (AMD EPYC).", "Together these used 26 vCPU-minutes."]}}